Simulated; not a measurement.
{"formula": "DyNiIn", "space_group": "P-62m", "property": "plasma frequency and Fermi velocity", "method": {"name": "r²SCAN", "program": "Our DFT code and BoltzTraP2 26.3.1", "known_error": "In our tests on 28 metals, its plasma frequencies missed the measured ones by 13% in the median and were mostly too high, most of all in the magnets Fe and FeSn, at 1.7 and 2.6 times the measured."}, "notes": ["BoltzTraP2 interpolated the bands from 273 irreducible k-points. The sums over the Fermi surface are at 300 K, without spin–orbit coupling. The plasma frequency is Drude's, unscreened. All electrons are taken to have one mean free path λ, which isn't calculated. Correlations that make electrons heavier are left out.", "The remaining notes are on the crystal's structure and ground state.", "Dy is calculated as trivalent, with its 4f electrons held in the core, so their moment and levels are left out. Its PAW file is pslibrary's, regenerated with an added f projector that was set by agreement with VASP."], "caution": "The crystal's structure or ground state is in some doubt; see the notes after the results.", "values": {"plasma_frequency_eV": 3.67, "rms_fermi_velocity_1e5_m_per_s": 3.22, "resistivity_times_mean_free_path_1e-16_ohm_m2": 14.4, "lowest_plasma_frequency_eV": 3.01, "highest_plasma_frequency_eV": 4.73, "resistivity_times_mean_free_path_along_best_axis_1e-16_ohm_m2": 8.96, "resistivity_times_mean_free_path_along_worst_axis_1e-16_ohm_m2": 20.6}, "structure": {"cell": {"a": 7.407, "c": 3.749}, "sites": [["Dy", "3f", 0.4114, 0, 0], ["Ni", "1a", 0, 0, 0], ["Ni", "2d", "1/3", "2/3", 0.5], ["In", "3g", 0.7462, 0, 0.5]], "relaxed_in": "r²SCAN", "starting_structure": "a calculated one from the Materials Project"}, "ground_state": {"method": "r²SCAN", "program": "our DFT code", "energy_above_hull_meV_per_atom": 5, "magnetic_order_without_4f_moments": "none"}, "notes_on_the_results": {"notes": ["The plasma frequency is 3.01 eV in the ab plane and 4.73 along c, with a root mean square of 3.67. On their own k-mesh, these sums have 0.98 states per eV and atom at the Fermi level.", "The resistivity times λ is 20.6 × 10⁻¹⁶ Ω m² in the ab plane and 8.96 along c, with a harmonic mean of 14.4.", "The remaining notes are on the crystal's structure and ground state.", "Learned potentials relaxed some other structures of this formula and put them higher, and DFT didn't calculate them, so one may still be lower."]}, "run_times": {"this_property": ["Our DFT code, r²SCAN single point with band energies, 2 runs (9 atoms, 297 k-points): 28 s (bands at 56 k-points) and 37 s (bands at 120 k-points) on 4 vCPUs (AMD EPYC).", "Our DFT code, r²SCAN single point with band energies, 3 runs (9 atoms, 297 k-points): from 25 s to 30 s (both of those: bands at 320 k-points) on 16 vCPUs (AMD EPYC), summing to 81 s.", "BoltzTraP2, band interpolation and Boltzmann transport, 3 runs (9 atoms, 6 bands): from 4 s (56 irreducible k-points) to 5 s (273 irreducible k-points) on 4 vCPUs (Intel Xeon), summing to 13 s.", "Together these used 27 vCPU-minutes."]}}